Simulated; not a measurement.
{"formula": "TiMnGa2", "space_group": "P4/mmm", "property": "magnetocrystalline anisotropy and orbital moments", "method": {"name": "r²SCAN with spin–orbit coupling, in the projected form, by second variation, summed by tetrahedra", "program": "dft", "known_error": "On 20 ferromagnetic metals in our tests, given their measured structures and orders, it had the measured easy direction for 16 and the anisotropy constant within a factor of two for 10, but another order can reverse its sign. r²SCAN has no unique form for spins that can tilt. On 60 random magnets with small cells, in the DFT code but with smearing, older PAW data and coarser k-meshes, the spin–orbit part in its multicollinear form, which we trust less, differed from the projected form's by a median of 21%, and had the other sign for 6. In the projected form, second variation came within 10% of self-consistent runs for 56 of the 58 of those that had both."}, "notes": ["The anisotropy is for 0 K, and includes the dipolar energy. We haven't tested the orbital moments against measurements.", "The remaining notes are on the crystal's structure and ground state.", "r²SCAN can give a metal moments that are too large, or that the real one lacks, and can choose the wrong order."], "caution": "The crystal's structure or ground state is in some doubt; see the notes after the results.", "values": {"anisotropy_constant_MJ_per_m3": -0.13, "anisotropy_energy_meV_per_magnetic_atom": -0.05, "easy_plane_at_right_angles_to": "c", "direction_is_clear_of_the_k_point_error": true, "field_that_turns_it_out_of_the_plane_T": 0.54, "spin_magnetisation_T": 0.63, "orbital_moments_μB": {"spins along c": {"Ti": -0.002, "Mn": 0.016}, "spins along a": {"Ti": -0.006, "Mn": 0.013}}}, "structure": {"cell": {"a": 2.786, "c": 7.633}, "sites": [["Ti", "1a", 0, 0, 0], ["Mn", "1b", 0, 0, 0.5], ["Ga", "2h", 0.5, 0.5, 0.2592]], "relaxed_in": "r²SCAN", "starting_structure": "a calculated one from the Alexandria database"}, "ground_state": {"method": "r²SCAN", "program": "dft", "energy_above_hull_meV_per_atom": 37, "magnetic_order": "ferromagnetic", "kind_of_order_is_decided_in_this_method": false}, "notes_on_the_results": {"notes": ["Spin–orbit coupling is added to the collinear state by second variation. In r²SCAN the spin moments within atomic spheres are Ti −0.16, Mn 3.47, Ga −0.06 μB.", "The spins lie in the plane at right angles to c. Along c they cost 0.050 meV per magnetic atom more, so K = −0.134 MJ/m³, to within about 0.009 from the k-points and how they are summed.", "In meV per magnetic atom, the energy along a less that along c is made of +0.092 from spin–orbit coupling in second variation with smearing, −0.001 from removing the smearing and −0.141 from the dipolar fields between the atoms (without a sample's shape). Half the change in each element's spin–orbit energy is Ti +0.001, Mn +0.082, Ga +0.010. That splits what two elements cause together equally between them, and would add up to the first part if second order were exact.", "Orbital moments are means over a site's atoms, projected on orthogonalised (Löwdin) atomic orbitals, in second variation, and positive where parallel to the atom's spin.", "As a magnet it has no easy axis, and so no magnetic hardness.", "The dipolar part is summed over the spin density of the run without spin–orbit coupling. It leaves out each atom's field on itself, taking an atom to be all the points that lie nearest to it. With touching spheres as the atoms, it would be −0.139 meV per magnetic atom, in place of −0.141.", "In its projected form, r²SCAN sees the spin density only along the direction that is being tested, so a tilt of the spins away from that direction has no exchange field.", "The finest k-mesh has 6,760 points. The directions' energies are summed on it by tetrahedra, which have no smearing but converge more slowly with the k-mesh. The density, the spin and orbital moments and the elements' shares have a Gaussian smearing of 0.1 eV. The PAW data and the cutoff, of 528 eV, are the defaults of the DFT code.", "The remaining notes are on the crystal's structure and ground state.", "The crystal lies 37 meV per atom above another structure of this formula, one from Alexandria in space group P4/mmm too but with its atoms arranged differently.", "The magnetic order is undecided, since the lowest states are too close to rank with confidence."]}, "run_times": {"this_property": ["r²SCAN single point (4 atoms, 845 k-points, spin-polarised): 9 s on 4 vCPUs (Intel Xeon).", "NumPy and SciPy, dipolar sum over the spin density: 1 s on 4 vCPUs (Intel Xeon).", "r²SCAN single point with force-theorem magnetic anisotropy, continued from the converged state (4 atoms, 845 k-points, 6,760-point k-mesh for the non-self-consistent bands, spin-polarised): 58 s on 4 vCPUs (Intel Xeon).", "Together these used 4.5 vCPU-minutes."]}}